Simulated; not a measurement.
{"formula": "SrZrRuO6", "space_group": "P-31c", "property": "plasma frequency and Fermi velocity", "method": {"name": "r²SCAN", "program": "The DFT code and BoltzTraP2 26.3.1", "known_error": "In our tests on 28 metals, its plasma frequencies missed the measured ones by 13% in the median and were mostly too high, most of all in the magnets Fe and FeSn, at 1.7 and 2.6 times the measured."}, "notes": ["BoltzTraP2 interpolated the bands from 261 irreducible k-points. The sums over the Fermi surface are at 300 K, without spin–orbit coupling. The plasma frequency is Drude's, unscreened. All electrons are taken to have one mean free path λ, which isn't calculated. Correlations that make electrons heavier are left out.", "These are the figures of the magnetic order that is given, and can change much with that order.", "The remaining notes are on the crystal's structure and ground state.", "Without a U, r²SCAN can turn an insulating oxide or halide with moments into a metal.", "r²SCAN can give a metal moments that are too large, or that the real one lacks, and can choose the wrong order."], "caution": "The crystal's structure or ground state is in some doubt; see the notes after the results.", "values": {"plasma_frequency_eV": 0.77, "rms_fermi_velocity_1e5_m_per_s": 0.78, "resistivity_times_mean_free_path_1e-16_ohm_m2": 69.1, "lowest_plasma_frequency_eV": 0.67, "highest_plasma_frequency_eV": 0.93, "resistivity_times_mean_free_path_along_best_axis_1e-16_ohm_m2": 46.9, "resistivity_times_mean_free_path_along_worst_axis_1e-16_ohm_m2": 90.6, "spin_polarisation_of_current_percent": 100}, "structure": {"cell": {"a": 5.341, "c": 10.542}, "sites": [["Sr", "2b", 0, 0, 0], ["Zr", "2c", "1/3", "2/3", 0.25], ["Ru", "2d", "2/3", "1/3", 0.25], ["O", "12i", 0.024, 0.386, 0.6471]], "relaxed_in": "r²SCAN", "starting_structure": "a calculated one from the Alexandria database"}, "ground_state": {"method": "r²SCAN", "program": "dft", "energy_above_hull_meV_per_atom": 115, "magnetic_order": "ferromagnetic"}, "notes_on_the_results": {"notes": ["The plasma frequency is 0.67 eV in the ab plane and 0.93 along c, with a root mean square of 0.77.", "The resistivity times λ is 90.6 × 10⁻¹⁶ Ω m² in the ab plane and 46.9 along c, with a harmonic mean of 69.1.", "The mean plasma frequency is 0.77 eV for the majority spin and 0.00 eV for the minority spin, which add in squares. In these sums the two spins have 0.54 and 0.00 states per eV and atom. With one relaxation time, the current's spin polarisation is 100%, in favour of the majority spin.", "The remaining notes are on the crystal's structure and ground state.", "The Ru ions lie on a symmetry axis and, by a rough count from the net moment, may have their d level partly filled. Uniform strains that split it led to no clearly lower state, but no run started from a Jahn–Teller distortion that alternates from ion to ion. So r²SCAN could have missed a gap that needs such a distortion, or an order of the orbitals or charges.", "The ground state leaves out spin–orbit coupling, which is strong on Ru, and can change or remove the moments, and with them the order and any gap."]}, "run_times": {"this_property": ["r²SCAN single point with band energies, 5 runs (18 atoms, 600 k-points, spin-polarised): from 23 s (bands at 44 k-points) to 62 s (bands at 320 k-points) on 16 vCPUs (AMD EPYC), summing to 3.4 min.", "BoltzTraP2, band interpolation and Boltzmann transport, 3 runs (18 atoms, 6 bands): from 3 s (112 irreducible k-points) to 4 s (261 irreducible k-points) on 4 vCPUs (AMD EPYC), summing to 11 s.", "Together these used 55 vCPU-minutes."]}}